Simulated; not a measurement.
{"formula": "Hf3SiO8", "space_group": "I-42m", "property": "band gap under pressure", "method": {"name": "r²SCAN, from cells of slightly less and more volume with the shape and atoms relaxed, at 0 K", "program": "dft", "known_error": "In our tests of r²SCAN on nine mostly stiff crystals without moments, the gap's dE/d ln V was on average 1.0 eV from the measured one and its dE/dP 7 meV per GPa, though a soft crystal's error per GPa can be many times that."}, "notes": ["The slopes leave out spin–orbit coupling, which can change them.", "The remaining notes are on the crystal's structure and ground state.", "The gap in r²SCAN is typically 20 to 30% too narrow, by our tests."], "caution": "Some of these results are doubtful; see the notes after them.", "values": {"gap_slope_with_pressure_meV_per_GPa": 7.0, "gap_slope_with_log_volume_eV": -1.67, "least_direct_gap_slope_with_log_volume_eV": -3.22, "hydrostatic_bulk_modulus_GPa": 238}, "structure": {"cell": {"a": 4.934, "c": 10.405}, "sites": [["Hf", "2a", 0, 0, 0], ["Hf", "4d", 0, 0.5, 0.25], ["Si", "2b", 0, 0, 0.5], ["O", "8i", 0.19, 0.19, 0.1614], ["O", "8i", 0.2026, 0.2026, 0.4162]], "relaxed_in": "r²SCAN", "starting_structure": "an ordered model of a disordered alloy, made by putting other elements into a structure from the Materials Project or the Crystallography Open Database and relaxing it with the learned potential PET-OMat"}, "ground_state": {"method": "r²SCAN", "program": "dft", "energy_above_hull_meV_per_atom": 58, "band_gap_eV": 5.15, "band_gap_with_spin_orbit_eV": 5.14, "magnetic_order": "none"}, "notes_on_the_results": {"notes": ["With 2% less and more volume (steps of 0.02 in ln V), and the shape and atoms relaxed, the pressure changes by +4.97 and −4.54 GPa, which is a bulk modulus of 238 GPa. Each 1% of volume changes a by 0.28% and c by 0.44%.", "The r²SCAN gap changes by +33 meV when squeezed and by −33 meV when stretched, so dE/d ln V is −1.67 eV and dE/dP is 7.0 meV per GPa.", "The least direct gap changes by +64 meV when squeezed and by −65 meV when stretched, so its dE/d ln V is −3.22 eV and its dE/dP is 13.6 meV per GPa.", "In this method a strain lowers the structure's energy, so it is mechanically unstable, and these results are for it with its symmetry kept."]}, "run_times": {"this_property": ["r²SCAN relaxation in a fixed cell, 5 runs (12 atoms, 288 k-points): from 6 s (1 step) to 12 s (4 steps) on 16 vCPUs (AMD EPYC), summing to 43 s.", "r²SCAN single point with band energies, 3 runs (12 atoms, 75 k-points): from 7 s (bands at 21 k-points) to 8 s (bands at 40 k-points) on 4 vCPUs (AMD EPYC), summing to 23 s.", "Together these used 13 vCPU-minutes."]}}